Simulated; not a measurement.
{"molecule": "Ru(allyl)Br", "what": "The cross section and rate for the ionisation of (allyl)bromoruthenium by electrons, with its polarisability, in the gas", "formula": "C3H5BrRu", "ligands": {"allyl": "allyl"}, "about": "Each species is calculated as one molecule in vacuum, in its lowest form found. Molecules are chosen to fill series, and some have never been made.", "series": ["The ions of RuBrX, in the gas", "The ions of Ru(allyl)X, in the gas", "The ions of Ru(allyl)₂₋ₙBrₙ, in the gas", "The ions of Ru(allyl)Br(CO)ₙ, in the gas"], "method": {"structure": "The lowest form found of the neutral, a triplet, from starts that the learned potential OrbMol-v2 proposed. It was relaxed in ωB97X-D3(BJ), in PySCF.", "cross_section": "The binary-encounter-Bethe (BEB) model of Kim and Rudd (Phys. Rev. A 50, 3954), a formula with no fitted constant, on the binding and kinetic energies of Hartree–Fock orbitals from PySCF 2.15.1. Those are in def2-TZVP. The level with the largest share (53%) of the orbital that ωB97X-D3(BJ)'s ion lacks is moved to ωB97M-V's vertical ionisation energy, as is any that lies above that, and the others keep Hartree–Fock's energies, which are often too deep. The rates depend strongly on those levels, so they're rougher than the peak. It's the total over all the ions that a collision gives, but leaves out excitation followed by autoionisation. Orbitals of like energies are listed together. Atoms beyond Ne have that basis uncontracted, and SBKJC core potentials, after Huo and Kim (Chem. Phys. Lett. 319, 576). Ionisation from those cores is left out.", "on_G₀W₀'s_levels": "The same sum, on ωB97X-D3(BJ)'s orbitals in that basis, with their binding energies from PySCF's G₀W₀ (density-fitted, by analytic continuation), and with no level moved. Each estimates a band of the photoelectron spectrum, without spin–orbit coupling, though beyond about 20 eV a real band often breaks up into satellites. Levels that DFT puts deeper than 40 eV only keep DFT's energies, and are marked so. A level's make-up is Löwdin's, in the free atoms' orbitals. Each spin has levels of its own, which only roughly stand for the ion's multiplets.", "dipole_and_polarisability": "ωB97M-V without its VV10 term, in PySCF, with all electrons in x2c-TZVPPall and diffuse functions. The polarisability is the electronic part alone, from the dipole in small static fields."}, "checks_against_measurements": ["On 1 measured peak cross section of a transition metal's compound, BEB on Hartree–Fock's levels is off by 0.30 Å² (2.0%), but that is too few to judge. BEB on G₀W₀'s levels is off by 9.7%.", "The rates, and the cross sections away from the peak, aren't checked.", "On 23 measured first photoelectron bands of transition metals' compounds (mostly closed shells), G₀W₀ is off by a mean of 0.25 eV (2.6%) and at most 0.7 eV, which passes the limit of 5% that was set beforehand. Their deeper levels aren't checked.", "On 16 measured polarisabilities (of hydrides, halides, three metallocenes and OsO4), ωB97M-V is off by a mean of 0.31 Å³ (3.6%), which passes the limit of 6% that was set beforehand, as do its trends. It had no case like this one, so this counts as unchecked."], "vertical_ionisation_energy_eV": {"ωB97M-V": 8.23, "PBE0-D3(BJ)": 8.06, "r²SCAN-D4": 7.93, "B2GP-PLYP-D3(BJ)": 8.25, "CCSD(T)": 8.21}, "Hartree–Fock_orbitals_[binding_eV,kinetic_eV,electrons]": [[9.1, 36.7, 1, "moved to the ionisation energy"], [9.5, 26.6, 1], [9.7, 21.8, 1], [9.7, 31.5, 1], [9.9, 34.8, 1], [10.0, 26.1, 1], [11.3, 47.8, 1], [11.5, 35.4, 2], [11.8, 37.1, 1], [12.4, 49.7, 1], [12.4, 63.6, 1], [13.0, 57.6, 1], [13.3, 67.7, 1], [13.4, 30.2, 1], [13.7, 43.9, 1], [15.4, 33.5, 2], [16.0, 29.9, 1], [16.2, 33.3, 1], [17.2, 31.7, 2], [19.1, 28.5, 2], [22.0, 32.9, 2], [25.7, 37.9, 1], [26.0, 13.9, 2], [26.4, 38.8, 1], [30.6, 40.2, 2], [57.8, 60.1, 3], [62.9, 59.7, 3], [85.6, 37.3, 1], [89.8, 37.0, 1], [306.8, 435.9, 6]], "BEB_cross_section_Å²": {"10 eV": 0.268, "12 eV": 1.32, "15 eV": 3.45, "20 eV": 6.95, "30 eV": 11.7, "50 eV": 15.5, "70 eV": 16.2, "100 eV": 15.7, "200 eV": 12.4, "500 eV": 7.28, "1000 eV": 4.41}, "its_peak": {"eV": 72, "Å²": 16.2}, "BEB_rate_coefficient_for_Maxwellian_electrons_m³_per_s": {"kT = 2 eV": {"value": 6.6e-16, "with_the_methods'_highest_and_lowest_ionisation_energies": [6.6e-16, 7e-16]}, "kT = 3 eV": {"value": 4.6e-15, "with_the_methods'_highest_and_lowest_ionisation_energies": [4.6e-15, 4.8e-15]}, "kT = 5 eV": {"value": 2.6e-14, "with_the_methods'_highest_and_lowest_ionisation_energies": [2.6e-14, 2.7e-14]}, "kT = 10 eV": {"value": 1.2e-13, "with_the_methods'_highest_and_lowest_ionisation_energies": [1.2e-13, 1.2e-13]}}, "on_G₀W₀'s_levels": {"G₀W₀_levels_[binding_eV,kinetic_eV,electrons,make-up]": [[8.3, 44.8, 1, "46% Br 4p, 44% Ru 4d"], [8.8, 37.6, 1, "66% Br 4p, 29% Ru 4d"], [8.8, 55.0, 1, "72% Ru 4d"], [8.9, 41.0, 1, "39% Ru 4d, 36% Br 4p"], [9.5, 22.1, 2, "80% Br 4p"], [9.7, 60.7, 1, "83% Ru 4d"], [10.1, 31.2, 1, "62% Br 4p, 32% Ru 4d"], [10.4, 64.8, 1, "89% Ru 4d"], [10.6, 34.2, 1, "51% Br 4p, 31% Ru 4d"], [10.9, 40.7, 1, "45% C 2p, 40% Ru 4d"], [10.9, 41.9, 2, "46% Ru 4d, 32% Br 4p"], [11.4, 44.9, 1, "48% Ru 4d, 39% C 2p"], [12.3, 30.8, 1, "68% C 2p"], [12.4, 34.5, 1, "54% C 2p"], [14.1, 34.1, 2, "64% C 2p, 30% H 1s"], [14.7, 31.4, 2, "57% C 2p, 27% H 1s"], [15.6, 31.8, 2, "68% C 2p, 24% H 1s"], [17.3, 28.7, 2, "61% C 2p, 26% H 1s"], [19.6, 33.5, 2, "35% C 2p, 32% H 1s"], [22.4, 14.2, 2, "93% Br 4s"], [22.6, 39.3, 2, "48% C 2s, 23% H 1s"], [26.1, 40.9, 2, "64% C 2s"], [52.6, 60.3, 3, "99% Ru 4p", "DFT's"], [54.4, 60.2, 3, "99% Ru 4p", "DFT's"], [76.2, 37.5, 1, "97% Ru 4s", "DFT's"], [77.8, 37.5, 1, "97% Ru 4s", "DFT's"], [280.7, 435.5, 6, "99% C 1s", "DFT's"]], "BEB_cross_section_Å²": {"10 eV": 0.518, "12 eV": 2.04, "15 eV": 4.73, "20 eV": 8.88, "30 eV": 14.4, "50 eV": 18.3, "70 eV": 18.9, "100 eV": 18.2, "200 eV": 14.2, "500 eV": 8.25, "1000 eV": 4.98}, "its_peak": {"eV": 68, "Å²": 18.9}, "BEB_rate_coefficient_for_Maxwellian_electrons_m³_per_s": {"kT = 2 eV": 9.7e-16, "kT = 3 eV": 6.4e-15, "kT = 5 eV": 3.5e-14, "kT = 10 eV": 1.5e-13}, "agreement": "Its first level, at 8.26 eV, is within 1% of ωB97M-V's vertical ionisation energy. Its peak is 17% above that on Hartree–Fock's levels, and its rate at kT = 3 eV is 38% above theirs."}, "in_ωB97M-V": {"dipole_moment_D": 4.92, "mean_polarisability_Å³": 14.3}, "atoms_in_ωB97X-D3(BJ)_Å": "Ru 0.000 0.000 0.000; C 1.465 1.335 0.706; C 0.397 2.055 0.115; C 0.086 1.703 -1.224; H 2.362 1.127 0.127; H 1.615 1.404 1.779; H -0.301 2.624 0.723; H 0.890 1.529 -1.937; H -0.843 2.061 -1.657; Br -0.608 -2.331 -0.143", "run_times": ["ωB97X-D3(BJ) relaxations of a neutral species, with its vibrations, and its single points in four functionals and with spin–orbit coupling, and its ions at that structure, its Hartree–Fock orbitals and its dipole in small fields, in PySCF (10 atoms): 2,773 s on 8 vCPUs (Intel Xeon).", "ωB97X-D3(BJ) single points of a neutral and its cation, with the neutral's Hartree–Fock orbitals and G0W0 levels, in PySCF (10 atoms): 140 s on 4 vCPUs (AMD EPYC)."]}